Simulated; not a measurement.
{"formula": "V2CSb", "space_group": "P6_3/mmc", "property": "plasma frequency and Fermi velocity", "method": {"name": "r²SCAN", "program": "The DFT code and BoltzTraP2 26.3.1", "known_error": "In our tests on 28 metals, its plasma frequencies missed the measured ones by 13% in the median and were mostly too high, most of all in the magnets Fe and FeSn, at 1.7 and 2.6 times the measured."}, "notes": ["BoltzTraP2 interpolated the bands from 966 irreducible k-points. The sums over the Fermi surface are at 300 K, without spin–orbit coupling. The plasma frequency is Drude's, unscreened. All electrons are taken to have one mean free path λ, which isn't calculated. Correlations that make electrons heavier are left out.", "These are the figures of the magnetic order that is given, and can change much with that order.", "The remaining notes are on the crystal's structure and ground state.", "r²SCAN can give a metal moments that are too large, or that the real one lacks, and can choose the wrong order."], "values": {"plasma_frequency_eV": 3.45, "rms_fermi_velocity_1e5_m_per_s": 3.89, "resistivity_times_mean_free_path_1e-16_ohm_m2": 16.8, "lowest_plasma_frequency_eV": 3.16, "highest_plasma_frequency_eV": 3.59, "resistivity_times_mean_free_path_along_best_axis_1e-16_ohm_m2": 15.0, "resistivity_times_mean_free_path_along_worst_axis_1e-16_ohm_m2": 21.9}, "structure": {"cell": {"a": 3.166, "c": 12.564}, "sites": [["V", "4f", "1/3", "2/3", 0.5775], ["C", "2a", 0, 0, 0], ["Sb", "2c", "1/3", "2/3", 0.25]], "relaxed_in": "r²SCAN", "starting_structure": "a calculated one from the Open Quantum Materials Database"}, "ground_state": {"method": "r²SCAN", "program": "dft", "energy_above_hull_meV_per_atom": 124, "magnetic_order": "antiferromagnetic"}, "notes_on_the_results": {"notes": ["The plasma frequency is 3.59 eV in the ab plane and 3.16 along c, with a root mean square of 3.45. On their own k-mesh, these sums have 0.41 states per eV and atom at the Fermi level.", "The resistivity times λ is 15.0 × 10⁻¹⁶ Ω m² in the ab plane and 21.9 along c, with a harmonic mean of 16.8."]}, "run_times": {"this_property": ["r²SCAN single point with band energies, 7 runs (8 atoms, 1,024 k-points, spin-polarised): from 26 s (bands at 192 k-points) to 63 s (bands at 320 k-points) on 16 vCPUs (Intel Xeon), summing to 4.5 min.", "BoltzTraP2, band interpolation and Boltzmann transport, 4 runs (8 atoms, 14 bands): from 8 s (81 irreducible k-points) to 19 s (966 irreducible k-points) on 4 vCPUs (AMD EPYC), summing to 48 s.", "Together these used 75 vCPU-minutes."]}}